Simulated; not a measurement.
{"film": "amorphous silicon oxycarbide with 9% C and no H", "guest": "Rb", "charge": "+1", "method": "Plane-wave PAW DFT in our DFT code, at Γ, in fixed periodic cells with one added atom of the guest. Many starts were proposed by a learned potential, and r²SCAN found every structure here, with a cutoff of 330 eV, coarse grids and a held total spin. Energies are single points at those structures, with a free spin and the program's search for lower electronic states, in r²SCAN, r²SCAN+rVV10 and PBEsol at 570 eV, and in HSE06 and DD-PBE0 at 510 eV. (The cutoffs are smooth, and the program's warnings quote their upper ends, 10% higher.) Another method may prefer another site, spin or path than r²SCAN's. DD-PBE0 is PBE0 with 1/ε∞ of exact exchange, here 0.39. A full shell with a wide gap was tested for a magnetic state only in r²SCAN. There is no spin–orbit coupling, and no thermal or zero-point term. A cell's highest filled and lowest empty Kohn–Sham levels are given where they lie at the guest, shifted for its images, which can put them outside the gap.", "cells": "The film is modelled by 5 periodic cells, with no surface, which were chosen from 12 for a low energy and a wide gap. Each was built from chosen groups, with no dangling bond, by Wooten, Winer and Weaire's bond switching on our own rough springs, at a chosen 2.3 g/cm³, so its chemistry is assumed, and a deposited film has more defects. The learned potential PET-MAD-S 1.6 then relaxed each, with or without a brief anneal, and kept whichever of 50 or more local disturbances lowered it, and r²SCAN+rVV10 relaxed it to zero stress. This record uses 3 of them.", "check_against_measurements": "This film and charge haven't been checked. In the method's main check, which it missed, singly charged ions' barriers in SiO₂ and As₂Se₃ were about a quarter too low. Six looser comparisons were from 56% too low to 31% too high, and four disputed or doubtful measurements were missed by factors of 2 to 9.", "known_errors": "Cells' barriers scatter by a median 21% of their mean. A missed chain leaves a barrier too high, and a missed site too low. Searched twice as hard from another seed, 11 barriers under 2.8 eV moved by a mean of 7% (37% at worst). Higher ones are usually too high: 11 moved by a mean of 12% (39% at worst), mostly downwards. The RPA, at r²SCAN's structures, differed from 113 full shells' barriers by a mean of 4%, and VASP's r²SCAN from 14 barriers by 1%. In cells four times as large, 9 barriers at charge +1 moved by a mean of 1.4%, and 3 other saddles weren't found again. Real films have rarer and deeper traps, and other defects, than a few small cells do.", "film_alone": {"atoms_in_a_cell": {"Si": 42, "C": 10, "O": 64}, "density_g_per_cm3": 2.38, "r²SCAN_permittivity_at_Γ_as_a_median_of_three_cells": {"static": 4.67, "optical": 2.57}, "gap_at_Γ_eV": {"r²SCAN": 5.34, "r²SCAN+rVV10": 5.29, "PBEsol": 4.69, "HSE06": 6.15, "DD-PBE0": 8.11}}, "definitions": "A cell's barrier is the highest top on the lowest chain of hops found that takes the guest from its lowest site to a site at least 10 Å away, and counts from the lowest site. The search, in r²SCAN, pulled the guest from the low sites in many directions, ran elastic bands between some of them, converged the saddles that mattered, and relaxed to both sides of each. The other methods were run only at the first site and r²SCAN's one or two highest tops, so they can miss their own highest. It's that atom's own barrier, with no field and no other defect. The charge is the whole cell's, and the barrier has no correction for its images. The film's strain energy is that of its atoms as they stand, with the guest taken away, over the untouched film. Its lasting change compares the last site with the first, each emptied and relaxed. Two of the film's atoms count as bonded up to 0.33 Å over their covalent radii's sum, unless both are Si, Ge, B or P and they share two or more N, O or C neighbours. A bond is listed as broken or made only if their distance also changes by over 0.5 Å, and a metal's contacts with metals, Si or Ge aren't listed.", "this_charge's_mean_energy_over_the_stablest_at_mid-gap_eV": {"r²SCAN": 0.0, "HSE06": 0.0}, "mean_barrier_eV": {"r²SCAN": 1.78, "r²SCAN+rVV10": 1.76, "PBEsol": 1.61, "HSE06": 1.77, "DD-PBE0": 1.72}, "methods_spread_percent_of_r²SCAN's": 10, "methods_agree_on_the_cells'_order": true, "rates": {"about": "log₁₀ of the rate a second of such a move, from each method's mean barrier, with an assumed prefactor of 10¹³ a second, no field, and the film and the charge unchanged. An error of 0.2 eV is 1.5 powers of ten at 400 °C.", "100 °C": {"r²SCAN": -11.0, "r²SCAN+rVV10": -10.8, "PBEsol": -8.7, "HSE06": -10.9, "DD-PBE0": -10.2, "r²SCAN's_slowest_and_fastest_cells": [-43.3, 9.4]}, "400 °C": {"r²SCAN": -0.3, "r²SCAN+rVV10": -0.2, "PBEsol": 0.9, "HSE06": -0.3, "DD-PBE0": 0.1, "r²SCAN's_slowest_and_fastest_cells": [-18.2, 11.0]}}, "by_cell": {"cell 1": {"search": "5 paths that a learned potential proposed, 359 pulls and 3 bands met 13 sites and 10 converged saddles, in 12,425 force calls, until nothing was left to try.", "barrier_eV": {"r²SCAN": 4.16, "r²SCAN+rVV10": 4.08, "PBEsol": 3.75, "HSE06": 4.22, "DD-PBE0": 4.13}, "r²SCAN": {"lowest_site": {"film's_bonds_changed": "none", "neighbours_Å": "O 3.02, O 3.10, O 3.10, O 3.12, O 3.15, O 3.39", "guest's_Bader_charge_e": 0.94, "cell's_moment_μB": 0, "film's_strain_energy_eV": 0.17, "atoms_within_3.6_Å_of_the_guest_xyz": "O 2.57 0.62 -1.46; O -1.53 -0.06 -2.69; O -2.77 1.09 -0.88; O -1.06 -2.36 -1.76; O -0.66 -3.01 0.63; O 1.67 -1.45 -2.57"}, "highest_top": {"distance_from_the_lowest_site_Å": 5.1, "film's_bonds_changed_since_then": "none", "neighbours_Å": "O 2.42, O 2.43, O 2.48, O 2.56, O 2.66, C 2.93", "guest's_Bader_charge_e": 0.82, "cell's_moment_μB": 0, "film's_strain_energy_eV": 1.43, "atoms_within_3.6_Å_of_the_guest_xyz": "O 1.15 0.77 -1.98; O -2.06 -0.90 -0.92; O 1.18 -1.34 1.73; O -1.60 1.82 0.81; O 2.65 0.21 0.12; C -2.10 -0.94 1.82; Si -0.28 -1.55 2.50; Si 2.46 1.20 -1.15; Si 2.70 -0.85 1.33; Si 0.01 1.72 -2.62; O -1.24 0.69 -2.88; Si -2.55 0.89 1.75; Si -2.82 -1.70 0.29; Si -2.59 0.16 -2.07; Si -1.96 2.75 -0.51; O -0.21 -3.38 -0.75; C -0.42 3.15 -1.43; O 2.32 2.68 -0.60"}, "hops": [{"top_eV": 4.16, "neighbours_at_the_top_Å": "O 2.42, O 2.43, O 2.48, O 2.56, O 2.66, C 2.93", "next_site_eV": 0.0, "neighbours_there_Å": "O 3.02, O 3.10, O 3.10, O 3.12, O 3.15, O 3.39", "guest_moves_Å": 11.7, "film's_largest_move_Å": 0.0, "lesser_sites_passed": 4}], "film's_bonds_changed_at_the_end": "none", "lasting_change_in_the_film_eV": 0.0}}, "cell 2": {"search": "66 pulls and 6 bands met 10 sites and 8 converged saddles, in 1,938 force calls, until nothing was left to try.", "barrier_eV": {"r²SCAN": 0.27, "r²SCAN+rVV10": 0.29, "PBEsol": 0.25, "HSE06": 0.24, "DD-PBE0": 0.25}, "r²SCAN": {"lowest_site": {"film's_bonds_changed": "none", "neighbours_Å": "O 2.96, O 2.97, O 3.02", "guest's_Bader_charge_e": 0.95, "cell's_moment_μB": 0, "film's_strain_energy_eV": 0.18, "atoms_within_3.6_Å_of_the_guest_xyz": "O -1.60 -1.79 1.74; O 2.41 0.22 1.73; O 0.30 1.11 2.79; O 2.90 -0.80 -1.85; O 3.30 1.27 -0.51"}, "highest_top": {"distance_from_the_lowest_site_Å": 2.3, "film's_bonds_changed_since_then": "none", "neighbours_Å": "O 2.85, O 2.91, O 3.13", "guest's_Bader_charge_e": 0.95, "cell's_moment_μB": 0, "film's_strain_energy_eV": 0.16, "atoms_within_3.6_Å_of_the_guest_xyz": "O -1.00 0.17 2.67; O 1.77 -0.16 -2.30; O 1.09 -1.33 2.61"}, "hops": [{"top_eV": 0.27, "neighbours_at_the_top_Å": "O 2.85, O 2.91, O 3.13", "next_site_eV": 0.18, "neighbours_there_Å": "O 3.03, O 3.06, O 3.12, O 3.23, O 3.27", "guest_moves_Å": 3.6, "film's_largest_move_Å": 0.2}, {"top_eV": 0.22, "neighbours_at_the_top_Å": "O 2.86, O 2.87, O 3.02, O 3.03, O 3.28", "next_site_eV": 0.19, "neighbours_there_Å": "O 2.95, O 3.05, O 3.17, O 3.20, O 3.30", "guest_moves_Å": 2.6, "film's_largest_move_Å": 0.1}, {"top_eV": 0.26, "neighbours_at_the_top_Å": "O 2.95, O 3.08, O 3.10", "next_site_eV": 0.12, "neighbours_there_Å": "O 3.04, O 3.12, O 3.25, O 3.35", "guest_moves_Å": 3.1, "film's_largest_move_Å": 0.1}, {"top_eV": 0.19, "neighbours_at_the_top_Å": "O 2.90, O 2.99, O 3.10", "next_site_eV": 0.0, "neighbours_there_Å": "O 2.96, O 2.97, O 3.02", "guest_moves_Å": 4.9, "film's_largest_move_Å": 0.3}], "film's_bonds_changed_at_the_end": "none", "lasting_change_in_the_film_eV": 0.0}}, "cell 3": {"search": "191 pulls and 0 bands met 12 sites and 3 converged saddles, in 4,071 force calls, of which the last 3,653 gained little or nothing.", "barrier_eV": {"r²SCAN": 0.9, "r²SCAN+rVV10": 0.93, "PBEsol": 0.83, "HSE06": 0.85, "DD-PBE0": 0.77}, "r²SCAN": {"lowest_site": {"film's_bonds_changed": "none", "neighbours_Å": "O 2.93, O 2.95, O 2.97, O 3.10, O 3.16, O 3.17, O 3.17, O 3.17, O 3.38, O 3.45", "guest's_Bader_charge_e": 0.92, "cell's_moment_μB": 0, "film's_strain_energy_eV": 0.2, "atoms_within_3.6_Å_of_the_guest_xyz": "O 2.07 -0.29 -2.05; O -1.16 -0.11 2.71; O -2.46 -0.02 -1.67; O -0.30 -1.03 -2.91; O 1.74 2.40 1.08; O -0.50 1.83 -2.53; O 0.87 -1.72 2.51; O 1.67 2.24 -1.51; O 1.26 0.69 3.06; O -0.71 -3.18 1.13; Si 0.27 -0.51 3.43; O -2.32 2.56 0.69"}, "highest_top": {"distance_from_the_lowest_site_Å": 2.2, "film's_bonds_changed_since_then": "none", "neighbours_Å": "O 2.57, O 2.68, O 2.68, O 2.98, O 3.09, O 3.36", "guest's_Bader_charge_e": 0.91, "cell's_moment_μB": 0, "film's_strain_energy_eV": 0.37, "atoms_within_3.6_Å_of_the_guest_xyz": "O -0.62 1.12 -2.22; O 0.76 1.10 2.32; O 1.23 -2.28 0.72; O -1.86 1.45 1.82; O 0.39 -2.63 -1.58; Si 0.33 -3.31 -0.10; O -2.65 1.98 -0.57; Si -0.61 1.79 2.83; O 2.69 -0.64 2.03; Si -2.00 2.01 -2.08; Si 1.97 -2.08 2.11"}, "hops": [{"top_eV": 0.9, "neighbours_at_the_top_Å": "O 2.57, O 2.68, O 2.68, O 2.98, O 3.09, O 3.36", "next_site_eV": 0.28, "neighbours_there_Å": "O 2.97, O 3.06, O 3.13, O 3.45", "guest_moves_Å": 9.2, "film's_largest_move_Å": 0.1, "lesser_sites_passed": 1}, {"top_eV": 0.4, "top_is": "the highest point of a pull or a band, as no saddle converged", "neighbours_at_the_top_Å": "O 2.85, O 2.89", "next_site_eV": 0.28, "neighbours_there_Å": "O 2.89, O 3.05, O 3.26, O 3.37, O 3.41, O 3.44", "guest_moves_Å": 0.9, "film's_largest_move_Å": 0.0}, {"top_eV": 0.52, "neighbours_at_the_top_Å": "O 2.64, O 2.73, O 2.85, O 3.09, O 3.23", "next_site_eV": 0.0, "neighbours_there_Å": "O 2.93, O 2.95, O 2.97, O 3.10, O 3.16, O 3.17, O 3.17, O 3.17, O 3.38, O 3.45", "guest_moves_Å": 3.9, "film's_largest_move_Å": 0.1}], "film's_bonds_changed_at_the_end": "none", "lasting_change_in_the_film_eV": 0.0}}}, "doubts": ["Some of these results are doubtful; see the notes after them."], "notes_on_the_results": {"doubts": ["In cell 3 a clearly lower chain also goes 10 Å, but was followed only as far as a shallow site, so the barrier may be too high."]}, "run_times": ["further relaxations at one charge, in r²SCAN at the searches' cutoff, in our DFT code, 3 runs (117 atoms): 42 to 51 s each on one H100.", "a stretch of the search for hops, in r²SCAN at the searches' cutoff, in our DFT code, 5 runs (117 atoms): 225 to 474 s each on one H100.", "searches for saddles and their ends with a learned potential, and not DFT, 2 runs (117 atoms): 19 s each on one shared H100.", "saddles from proposed paths, in r²SCAN at the searches' cutoff, in our DFT code (117 atoms): 72 s on one H100.", "single points in r²SCAN, with the search for lower states, in our DFT code, 7 runs (116 to 117 atoms): 111 to 422 s each on 8 vCPUs (AMD EPYC 9755).", "single points in r²SCAN, then r²SCAN+rVV10, then PBEsol, with the search for lower states, in our DFT code, 7 runs (117 atoms): 79 to 130 s each on 8 vCPUs (AMD EPYC 9755).", "single points in HSE06, then DD-PBE0, with the search for lower states, in our DFT code, 3 runs (117 atoms): 16 to 18 s each on one H100.", "relaxations of the film with the guest taken out, in r²SCAN at the searches' cutoff, in our DFT code, 3 runs (116 atoms): 122 to 179 s each on 4 vCPUs (AMD EPYC 9755).", "single points in HSE06, then DD-PBE0, with the search for lower states, in our DFT code, 4 runs (117 atoms): 195 to 273 s each on 16 vCPUs (AMD EPYC 9755, Intel Xeon 6975P-C)."]}